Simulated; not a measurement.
{"material": "YPdAl", "space_group": "Pnma (62)", "method": "Plane-wave PAW DFT in our DFT code, on a perfect, fully ordered crystal, which may really be disordered, or stable only at another pressure or temperature. The main method, r²SCAN, relaxed it at 0 K within its space group, and searched its primitive cell for a lower electronic or magnetic state. Its Fermi surface is in r²SCAN, PBEsol, LAK (the meta-GGA of Lebeda, Aschebrock and Kümmel), HSE06 and r²SCAN with spin–orbit coupling, all from that structure and any moments, with no further search. Spin–orbit coupling is left out unless it's named. The interpolated bands were cut into sheets at a row of energies, for a thermal mean at 295 K, and Chambers's formula was summed over the electrons' semiclassical orbits on them, without magnetic breakdown. Except in any section on phonons, the scattering isn't calculated. Every state is assumed to have either the same mean free path λ or the same relaxation time, whose size then cancels from the weak-field Hall coefficient. In PBEsol, LAK, HSE06 and r²SCAN with spin–orbit coupling the sheets are the program's coarser ones, since the run with the usual ones failed. The Hall tensors for assumed scattering in PBEsol, LAK, HSE06 and r²SCAN with spin–orbit coupling, at 295 K, and any bands' parts of them, come instead from further runs, in which our own code summed the weak-field limit of Chambers's formula over the sheets' triangles, with no orbits. Those sheets were cut at the usual accuracy, though in PBEsol, LAK, HSE06 and r²SCAN with spin–orbit coupling without the program's optional refinement.", "definitions": "The Hall tensor R is that of E = (R B) × J, and is negative for electrons. Its mean is a third of its trace. The Hall density is 1/|eR|, from that mean, and counts the carriers only for a single round pocket. ρλ is the resistivity times an equal path, and its mean is that of the mean conductivity. The Hall mobility is the size of the mean R over the mean resistivity, so in an anisotropic metal it mixes directions. It's left out where the anisotropy is extreme, or puts it above the mobility for every choice of axes. The ballistic conductance is per area of the named plane. x lies along a, y in the plane of a and b, and z at right angles to both.", "tests": "Our tests, as shares of a Hall tensor's largest component (or of 0.5e-10 m³/C, if that is more), for assumed scattering: in the main method, finer meshes and sheets moved about 4,000 metals' tensors at 0 K by a median 0.3%, about one in 100 by over 10%, and the worst by 56%. Our own sum over the triangles stands in for the orbits where the usual sheets failed, where ρλ differs over tenfold between directions, or where the tensors at 0 and 295 K lie very far apart. In PBEsol, VASP with BoltzTraP2 repeated 131 cells of up to 8 atoms within a median 2.5% for equal paths and 5% for equal times, though a tenth were over about 20% off, and the worst 73%. The finer settings moved the mean transverse magnetoresistance at 100 T nm by a median 0.3% of itself and up to 20%, where it's over 0.001%. HSE06's k-mesh is twice as coarse as the others', and neither it nor the phonons' meshes were tested.", "lab_check": "Our Hall coefficients missed their lab check, which was fixed beforehand for equal paths. In 15 nonmagnetic compounds at room temperature, two of them silicides and none an aluminide, the main method's differed from the measured ones by a median 59%, with one sign wrong, and 5 of 14 elements' signs were wrong too. For equal times the compounds' differed by 57%, with no sign wrong. With the phonons' own scattering they differed by 39%, with no sign wrong, in the 14 that gave a value. Most of the measurements are of films or were read off figures, and three doubtful ones were left out. Other studies of three of our worst misses, which we looked for only afterwards, differ from those used by up to tenfold and lie nearer to ours, so these figures may overstate our errors up to twofold.", "series": ["Crystals in Pnma with 4 Al, 4 Y and 4 X in the primitive cell: Hall coefficients", "Crystals in Pnma with 4 Pd, 4 Y and 4 X in the primitive cell: Hall coefficients"], "doubts": ["Some of these results are doubtful; see the notes after them."], "with_the_phonons'_scattering": "Its phonons weren't calculated, so its stability is unchecked too.", "Hall_coefficient_at_295_K_for_assumed_scattering_1e-10_m3_C": {"r²SCAN": {"equal_mean_free_paths": {"field along a": -1.74, "field along b": -6.24, "field along c": 3.32, "mean": -1.55}, "equal_relaxation_times": {"field along a": 1.3, "field along b": -8.43, "field along c": 4.5, "mean": -0.875}}, "PBEsol": {"equal_mean_free_paths": {"field along a": -1.05, "field along b": -4.49, "field along c": 2.37, "mean": -1.05}, "equal_relaxation_times": {"field along a": 1.02, "field along b": -3.88, "field along c": 4.43, "mean": 0.526}}, "LAK": {"equal_mean_free_paths": {"field along a": -1.95, "field along b": -7.0, "field along c": 3.81, "mean": -1.72}, "equal_relaxation_times": {"field along a": 1.35, "field along b": -9.43, "field along c": 4.08, "mean": -1.33}}, "HSE06": {"equal_mean_free_paths": {"field along a": -2.22, "field along b": -6.85, "field along c": 4.08, "mean": -1.66}, "equal_relaxation_times": {"field along a": 1.07, "field along b": -8.06, "field along c": 3.82, "mean": -1.05}}, "r²SCAN with spin–orbit coupling": {"equal_mean_free_paths": {"field along a": -1.9, "field along b": -6.41, "field along c": 3.48, "mean": -1.61}, "equal_relaxation_times": {"field along a": 0.808, "field along b": -8.58, "field along c": 4.45, "mean": -1.11}}}, "its_mean_for_equal_paths": {"sign": "All 5 methods with a value have it negative, though they share that assumption.", "range_across_methods_1e-10_m3_C": 0.67, "as_percent_of_their_mean_size": 44.0, "equal_times_give_the_opposite_sign_in": ["PBEsol"]}, "from_that_mean": {"r²SCAN": {"sign": "as of electrons", "Hall_density_1e22_per_cm3": 4.02, "Hall_density_per_atom": 0.797, "Hall_mobility_for_each_nm_of_path_cm2_V_s": 0.797}, "LAK": {"sign": "as of electrons", "Hall_density_1e22_per_cm3": 3.64, "Hall_density_per_atom": 0.721, "Hall_mobility_for_each_nm_of_path_cm2_V_s": 0.867}, "HSE06": {"sign": "as of electrons", "Hall_density_1e22_per_cm3": 3.76, "Hall_density_per_atom": 0.744, "Hall_mobility_for_each_nm_of_path_cm2_V_s": 0.83}, "r²SCAN with spin–orbit coupling": {"sign": "as of electrons", "Hall_density_1e22_per_cm3": 3.88, "Hall_density_per_atom": 0.768, "Hall_mobility_for_each_nm_of_path_cm2_V_s": 0.813}}, "by_band_in_r²SCAN_for_equal_paths": {"about": "The bands near the Fermi level, upwards in energy, but for those with next to no part. Two that a screw axis sticks together on a face of the zone count as one.", "bands": [{"percent_of_the_conductivity": 4.6, "part_of_the_mean_Hall_coefficient_1e-10_m3_C": 1.22}, {"percent_of_the_conductivity": 48.4, "part_of_the_mean_Hall_coefficient_1e-10_m3_C": 1.17}, {"percent_of_the_conductivity": 47.0, "part_of_the_mean_Hall_coefficient_1e-10_m3_C": -3.94}]}, "magnetoresistance": {"about": "The rise of the resistivity in a field, in % and to no finer than 0.001, for equal paths. It depends only on the field times the path. A mean is over fields and currents along x, y and z. These values have no lab check.", "transverse_mean": {"r²SCAN": {"100 T nm": 2.1, "1000 T nm": 43.0}, "PBEsol": {"100 T nm": 2.2, "1000 T nm": 45.0}, "LAK": {"100 T nm": 2.0, "1000 T nm": 40.0}, "HSE06": {"100 T nm": 2.1, "1000 T nm": 42.0}, "r²SCAN with spin–orbit coupling": {"100 T nm": 3.0, "1000 T nm": 49.0}}, "longitudinal_mean": {"r²SCAN": {"100 T nm": 0.78, "1000 T nm": 13.0}, "PBEsol": {"100 T nm": 0.8, "1000 T nm": 14.0}, "LAK": {"100 T nm": 0.72, "1000 T nm": 12.0}, "HSE06": {"100 T nm": 0.77, "1000 T nm": 12.0}, "r²SCAN with spin–orbit coupling": {"100 T nm": 0.68, "1000 T nm": 10.0}}, "in_r²SCAN_at_100_T_nm": {"field along x": {"current along x": 0.79, "current along y": 1.0, "current along z": 2.7}, "field along y": {"current along x": 2.6, "current along y": 0.46, "current along z": 1.1}, "field along z": {"current along x": 3.5, "current along y": 1.4, "current along z": 1.1}}}, "Fermi_surface": {"r²SCAN": {"rho_lambda_1e-16_ohm_m2": {"along a": 18.2, "along b": 16.7, "along c": 25.5, "mean": 19.5}, "mean_speed_1e5_m_s": 4.89, "ballistic_conductance_1e15_S_m2": {"(001)": 0.304, "(100)": 0.375, "(010)": 0.406, "(110)": 0.417, "(101)": 0.371, "(011)": 0.397, "(111)": 0.411}}, "PBEsol": {"rho_lambda_1e-16_ohm_m2": {"along a": 17.7, "along b": 16.1, "along c": 25.9, "mean": 19.0}, "mean_speed_1e5_m_s": 4.57, "ballistic_conductance_1e15_S_m2": {"(001)": 0.307, "(100)": 0.389, "(010)": 0.421, "(110)": 0.43, "(101)": 0.377, "(011)": 0.408, "(111)": 0.422}}, "LAK": {"rho_lambda_1e-16_ohm_m2": {"along a": 18.7, "along b": 16.8, "along c": 25.9, "mean": 19.8}, "mean_speed_1e5_m_s": 5.04, "ballistic_conductance_1e15_S_m2": {"(001)": 0.298, "(100)": 0.365, "(010)": 0.399, "(110)": 0.411, "(101)": 0.364, "(011)": 0.392, "(111)": 0.406}}, "HSE06": {"rho_lambda_1e-16_ohm_m2": {"along a": 18.9, "along b": 16.9, "along c": 26.4, "mean": 20.0}, "mean_speed_1e5_m_s": 5.69, "ballistic_conductance_1e15_S_m2": {"(001)": 0.292, "(100)": 0.359, "(010)": 0.394, "(110)": 0.407, "(101)": 0.36, "(011)": 0.389, "(111)": 0.403}}, "r²SCAN with spin–orbit coupling": {"rho_lambda_1e-16_ohm_m2": {"along a": 18.6, "along b": 16.8, "along c": 26.3, "mean": 19.8}, "mean_speed_1e5_m_s": 4.79, "ballistic_conductance_1e15_S_m2": {"(001)": 0.295, "(100)": 0.369, "(010)": 0.401, "(110)": 0.411, "(101)": 0.364, "(011)": 0.392, "(111)": 0.405}}}, "at_0_K": {"Hall_coefficient_1e-10_m3_C": {"r²SCAN": {"equal_mean_free_paths": {"field along a": -1.89, "field along b": -6.98, "field along c": 3.49, "mean": -1.79}, "equal_relaxation_times": {"field along a": 1.2, "field along b": -9.77, "field along c": 4.69, "mean": -1.29}}}, "largest_change_of_a_component_with_finer_meshes_and_sheets_in_r²SCAN": {"equal_mean_free_paths": {"1e-10_m3_C": 0.004, "percent_of_the_largest_component": 0.1}, "equal_relaxation_times": {"1e-10_m3_C": 0.009, "percent_of_the_largest_component": 0.1}}}, "copper_calculated_likewise": {"Hall_coefficient_at_295_K_1e-10_m3_C": {"with_the_phonons'_scattering": {"r²SCAN": -0.399, "PBEsol": -0.389, "RPBE": -0.477}, "equal_mean_free_paths": {"r²SCAN": -0.357, "PBEsol": -0.358, "LAK": -0.35, "HSE06": -0.375}, "equal_relaxation_times": {"r²SCAN": -0.452, "PBEsol": -0.453, "LAK": -0.444, "HSE06": -0.472}}, "transverse_magnetoresistance_at_100_T_nm_percent": {"r²SCAN": 0.027, "PBEsol": 0.027, "LAK": 0.027, "HSE06": 0.028}}, "structure_in_r²SCAN": {"conventional_cell": {"lengths_A": [6.9344, 4.4441, 7.7163], "angles_deg": [90.0, 90.0, 90.0]}, "primitive_vectors_A": [[6.9344, 0.0, 0.0], [0.0, 4.4441, 0.0], [0.0, 0.0, 7.7163]], "fractional_sites": [["Y", 0.0308, 0.25, 0.1815], ["Y", 0.4692, 0.75, 0.6815], ["Y", 0.9692, 0.75, 0.8185], ["Y", 0.5308, 0.25, 0.3185], ["Pd", 0.2755, 0.25, 0.8843], ["Pd", 0.2245, 0.75, 0.3843], ["Pd", 0.7245, 0.75, 0.1157], ["Pd", 0.7755, 0.25, 0.6157], ["Al", 0.1456, 0.25, 0.564], ["Al", 0.3544, 0.75, 0.064], ["Al", 0.8544, 0.75, 0.436], ["Al", 0.6456, 0.25, 0.936]]}, "notes_on_the_results": {"doubts": ["In HSE06 the program warned of a possible lower state, with a gap or unpaired spins, though true metals can get that warning too. None was searched for.", "For a field along at least one axis, the Hall coefficient's sign depends on the scattering.", "In r²SCAN its bands' parts of the mean Hall coefficient for equal paths nearly cancel, so unequal scattering could change even its sign."]}, "run_times": ["r²SCAN relaxation of the crystal, with a search for lower electronic states, in our DFT code (12 atoms): 111 s on 32 vCPUs (AMD EPYC).", "r²SCAN Fermi sheets at 295 K, with their orbits in a magnetic field, in our DFT code (12 atoms): 777 s on 16 vCPUs (Intel Xeon).", "r²SCAN Fermi sheets at 0 K, with their orbits in a magnetic field, in our DFT code, 2 runs (12 atoms): 32 to 185 s each on 16 vCPUs (AMD EPYC, Intel Xeon).", "PBEsol Fermi sheets at 295 K, with their orbits in a magnetic field, in our DFT code, in which at least one calculation stopped for want of memory: 126 s on 16 vCPUs (AMD EPYC 9755).", "PBEsol Fermi sheets at 295 K, with their orbits in a magnetic field, in our DFT code (12 atoms): 47 s on 16 vCPUs (Intel Xeon).", "LAK Fermi sheets at 295 K, with their orbits in a magnetic field, in our DFT code, in which at least one calculation stopped for want of memory: 129 s on 16 vCPUs (AMD EPYC).", "LAK Fermi sheets at 295 K, with their orbits in a magnetic field, in our DFT code (12 atoms): 51 s on 16 vCPUs (AMD EPYC).", "HSE06 Fermi sheets at 295 K, with their orbits in a magnetic field, in our DFT code, in which at least one calculation stopped for want of memory: 375 s on 16 vCPUs (Intel Xeon).", "HSE06 Fermi sheets at 295 K, with their orbits in a magnetic field, in our DFT code (12 atoms): 52 s on 16 vCPUs (AMD EPYC).", "r²SCAN with spin–orbit coupling Fermi sheets at 295 K, with their orbits in a magnetic field, in our DFT code, in which at least one calculation stopped for want of memory: 1,123 s on 16 vCPUs (Intel Xeon).", "r²SCAN with spin–orbit coupling Fermi sheets at 295 K, with their orbits in a magnetic field, in our DFT code (12 atoms): 250 s on 16 vCPUs (Intel Xeon).", "PBEsol Fermi sheets at 295 K, for the sum over their triangles, in our DFT code (12 atoms): 96 s on 16 vCPUs (AMD EPYC).", "LAK Fermi sheets at 295 K, for the sum over their triangles, in our DFT code (12 atoms): 73 s on 16 vCPUs (Intel Xeon).", "HSE06 Fermi sheets at 295 K, for the sum over their triangles, in our DFT code (12 atoms): 177 s on 16 vCPUs (Intel Xeon).", "r²SCAN with spin–orbit coupling Fermi sheets at 295 K, for the sum over their triangles, in our DFT code (12 atoms): 555 s on 16 vCPUs (Intel Xeon)."]}